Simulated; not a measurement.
{"formula": "FeRh5Ir6", "space_group": "Immm", "property": "Bader charges", "method": {"name": "r²SCAN, with Bader's analysis of the density", "program": "our DFT code", "known_error": "In our tests on over 100 crystals, our DFT code's and VASP's mean charges of an element differed by 0.01 e in the median, and by about 0.3 e at most, in perchlorates, where our DFT code's match a calculation with all the electrons."}, "notes": ["Sites are numbered by element in the order of the structure's list, and are given only where an element's atoms differ by 0.05 e or more.", "A Bader charge is not an oxidation state: in a salt it's usually smaller, and in an alloy it also counts how the atoms share the space.", "Our own script averages the atoms' charges, and gives any maximum of the density on a bond between two like atoms of a non-metal or metalloid to those atoms.", "Electrons between the atoms, as in an electride, count as an atom's unless the density has a maximum there.", "The values leave out spin–orbit coupling.", "The remaining notes are on the crystal's structure and ground state.", "r²SCAN puts the magnetic metals Cr, Fe and Co too low in energy beside many of their compounds, so one that has been made can seem unstable, most of all where that element is among its competing phases.", "r²SCAN can give a metal moments that are too large, or that the real one lacks, and can choose the wrong order."], "structure": {"cell": {"a": 3.816, "b": 7.618, "c": 11.438}, "sites": [["Fe", "2a", 0, 0, 0], ["Rh", "2d", 0.5, 0, 0.5], ["Rh", "4i", 0, 0, 0.3339], ["Rh", "4j", 0.5, 0, 0.1656], ["Ir", "4h", 0, 0.2517, 0.5], ["Ir", "8l", 0, 0.2483, 0.1661]], "relaxed_in": "r²SCAN", "starting_structure": "a calculated one from the Alexandria database"}, "values": {"mean_charges_e": {"Fe": 0.85, "Rh": 0.08, "Ir": -0.21}, "charges_of_unlike_sites_e": {"Rh1": 0.13, "Rh2": 0.1, "Rh3": 0.02}, "mean_basin_volumes_Å3": {"Fe": 9.3, "Rh": 13.1, "Ir": 15.2}}, "ground_state": {"method": "r²SCAN", "program": "our DFT code", "energy_above_hull_meV_per_atom": 25, "magnetic_order": "antiferromagnetic"}, "run_times": {"this_property": ["Our DFT code, r²SCAN single point with Bader charges (24 atoms, 270 k-points, spin-polarised): 2.3 min on 16 vCPUs (AMD EPYC)."]}}